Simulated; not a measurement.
{"formula": "Tb2S3", "space_group": "Pnma", "property": "self-trapping of a carrier as a small polaron", "of": {"carrier": "hole"}, "method": {"name": "r²SCAN supercell at one k-point, searched from several distortions in PBEsol, with the carrier's self-interaction avoided by taking its energy from an orbital of the distorted, neutral cell and its forces from a run with a twentieth of it, and corrected for the cell's size", "program": "VASP 6.6.1, with our DFT code for the permittivities, and pydefect 0.10.1 for the correction", "known_error": "In 34 cases in oxides and halides, of which only three were free holes, it agreed with measurement on whether a carrier traps itself."}, "notes": ["Only a few of the crystal's bonds and sites were distorted, so a trap elsewhere isn't ruled out.", "The remaining notes are on the crystal's structure and ground state.", "Tb is calculated as trivalent, with its 4f electrons held in the core, so their moment and levels are left out. Its PAW file is pslibrary's, regenerated with an added f projector that was set by agreement with VASP."], "caution": "Some of these results are doubtful; see the notes after them.", "values": {"trapping_energy_eV": 0.0}, "structure": {"cell": {"a": 10.676, "b": 3.886, "c": 10.503}, "sites": [["Tb", "4c", 0.01, 0.25, 0.1866], ["Tb", "4c", 0.1919, 0.25, 0.504], ["S", "4c", 0.1193, 0.25, 0.9444], ["S", "4c", 0.2724, 0.25, 0.1961], ["S", "4c", 0.454, 0.25, 0.8731]], "relaxed_in": "r²SCAN", "starting_structure": "a calculated one from the Materials Project"}, "ground_state": {"method": "r²SCAN", "program": "our DFT code", "energy_above_hull_meV_per_atom": 0, "magnetic_order_without_4f_moments": "none"}, "notes_on_the_results": {"notes": ["The supercell has 60 atoms, and its images lie 10.5 Å apart. In that cell, at one mean-value k-point, away from Γ, VASP relaxed six starting distortions with PBEsol, and then with r²SCAN the lowest that stayed localised and the likeliest that didn't. In r²SCAN, at that k-point, the undistorted cell's highest filled orbital is 83% on S and 17% on Tb, counting only what lies within spheres about the atoms.", "No self-trapped hole was found. Held on a pair of S that were 3.11 Å apart, it costs 0.05 eV more than a free hole at the valence-band top, and is on the verge of spreading out. So the trapping energy is given as 0, though that cost is within this method's error. A large polaron, wider than the cell, isn't ruled out.", "A starting distortion around a single atom was calculated for S and Tb. A lower state may have been missed, since the starting structures covered two of the three sites of S. The 4f shell of Tb is frozen, so the hole can't go into it here. If it does in the real crystal, it is trapped more deeply.", "The remaining notes are on the crystal's structure and ground state.", "At its size, the gap in r²SCAN is typically 20 to 40% too narrow, by our tests, and can be under half the real one."]}, "run_times": {"this_property": ["Our DFT code, r²SCAN single point (20 atoms, 24 k-points): 10 s on 4 vCPUs (AMD EPYC).", "Our DFT code, r²SCAN DFPT Γ-point phonons, permittivity and Born charges with their ground state (20 atoms, 72 k-points, 432-point k-mesh for the field's response in a reduced basis): 13 min on 16 vCPUs (AMD EPYC).", "pydefect, finite-size charge corrections, 5 runs: 3 to 5 s each on 4 vCPUs (AMD EPYC), summing to 21 s."]}}